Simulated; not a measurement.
{"formula": "Rb4Re6S13", "space_group": "C2/c", "property": "electric field gradients and quadrupole couplings", "method": {"name": "r²SCAN+rVV10", "program": "dft", "known_error": "In our tests on 74 crystals, 83 quadrupole couplings of various elements lay typically 10% from the measured ones, and within 25% four times in five, though small ones can be far off."}, "notes": ["The gradients are for atoms at rest. Vzz is the tensor's principal value of largest size. A coupling is the size of eQVzz/h, for the isotope's tabulated quadrupole moment Q (Stone, IAEA, INDC(NDS)-0833, 2021). A site's number counts its element's sites in the structure's order. The gradients are calculated with harder PAW data than usual, which can change the gradients at elements other than Re by about a tenth.", "Spin–orbit coupling is left out, which can move the gradients at and beside Re. In our tests it moved some heavy elements' by next to nothing, and Bi's in Bi₂Se₃ by over half.", "The remaining notes are on the crystal's structure and ground state.", "The gap in r²SCAN+rVV10 is typically 20 to 30% too narrow, by our tests."], "caution": "Some of these results are doubtful; see the notes after them.", "structure": {"cell": {"a": 9.69, "b": 16.722, "c": 13.952, "beta": 99.53}, "sites": [["Rb", "8f", 0.227, 0.0289, 0.3379], ["Rb", "8f", 0.2354, 0.3617, 0.3833], ["Re", "8f", 0.1211, 0.2213, 0.0761], ["Re", "8f", 0.1355, 0.2097, 0.8912], ["Re", "8f", 0.1659, 0.3489, 0.9791], ["S", "4e", 0, 0.8582, 0.25], ["S", "8f", 0.052, 0.1911, 0.3224], ["S", "8f", 0.0541, 0.2794, 0.5496], ["S", "8f", 0.061, 0.4834, 0.9465], ["S", "8f", 0.0993, 0.0954, 0.991], ["S", "8f", 0.1535, 0.3505, 0.1494], ["S", "8f", 0.1848, 0.3312, 0.811]], "relaxed_in": "r²SCAN+rVV10", "starting_structure": "a calculated one from the Materials Project"}, "values": {"sites": {"Rb1": {"Vzz_1e21_V_per_m2": -5.44, "asymmetry": 0.95, "isotope": "87Rb", "quadrupole_coupling_size_MHz": 17.6, "highest_NQR_line_MHz": 10.0}, "Rb2": {"Vzz_1e21_V_per_m2": -3.83, "asymmetry": 0.45, "isotope": "87Rb", "quadrupole_coupling_size_MHz": 12.4, "highest_NQR_line_MHz": 6.38}, "Re1": {"Vzz_1e21_V_per_m2": -14.5, "asymmetry": 0.04, "Vzz_axis": "towards a neighbouring S", "isotope": "187Re", "quadrupole_coupling_size_MHz": 681, "highest_NQR_line_MHz": 204}, "Re2": {"Vzz_1e21_V_per_m2": -14.3, "asymmetry": 0.44, "Vzz_axis": "towards a neighbouring S", "isotope": "187Re", "quadrupole_coupling_size_MHz": 670, "highest_NQR_line_MHz": 194}, "Re3": {"Vzz_1e21_V_per_m2": -8.22, "asymmetry": 0.78, "Vzz_axis": "towards a neighbouring S", "isotope": "187Re", "quadrupole_coupling_size_MHz": 386, "highest_NQR_line_MHz": 106}, "S1": {"Vzz_1e21_V_per_m2": -10.2, "asymmetry": 0.97, "isotope": "33S", "quadrupole_coupling_size_MHz": 17.2, "highest_NQR_line_MHz": 9.82}, "S2": {"Vzz_1e21_V_per_m2": 24.4, "asymmetry": 0.62, "isotope": "33S", "quadrupole_coupling_size_MHz": 41.0, "highest_NQR_line_MHz": 21.7}, "S3": {"Vzz_1e21_V_per_m2": -1.49, "asymmetry": 1.0, "isotope": "33S", "quadrupole_coupling_size_MHz": 2.51, "highest_NQR_line_MHz": 1.45}, "S4": {"Vzz_1e21_V_per_m2": 24.9, "asymmetry": 0.58, "isotope": "33S", "quadrupole_coupling_size_MHz": 41.7, "highest_NQR_line_MHz": 22.0}, "S5": {"Vzz_1e21_V_per_m2": 1.51, "asymmetry": 0.29, "isotope": "33S", "quadrupole_coupling_size_MHz": 2.54, "highest_NQR_line_MHz": 1.29}, "S6": {"Vzz_1e21_V_per_m2": 1.78, "asymmetry": 0.94, "isotope": "33S", "quadrupole_coupling_size_MHz": 2.99, "highest_NQR_line_MHz": 1.7}, "S7": {"Vzz_1e21_V_per_m2": -1.23, "asymmetry": 0.18, "isotope": "33S", "quadrupole_coupling_size_MHz": 2.07, "highest_NQR_line_MHz": 1.04}}}, "ground_state": {"method": "r²SCAN+rVV10", "program": "dft", "energy_above_hull_meV_per_atom": 4, "magnetic_order": "none"}, "notes_on_the_results": {"notes": ["By Löwdin's projections, Re1's d orbitals hold 5.82 electrons, and dxy + dx²−y² − (dxz + dyz)/2 − dz² is −0.04, with z along the axis of Vzz; Re2's d orbitals hold 5.80 electrons, and dxy + dx²−y² − (dxz + dyz)/2 − dz² is −0.04, with z along the axis of Vzz; Re3's d orbitals hold 5.83 electrons, and dxy + dx²−y² − (dxz + dyz)/2 − dz² is −0.03, with z along the axis of Vzz. These counts move charge from anions to cations, so they compare only between sites with like neighbours, and to about 0.03 electron. A positive imbalance makes Vzz more positive, but uneven p orbitals, which aren't counted, often outweigh it.", "Where the asymmetry is near 1, Vzz's sign and axis say little."]}, "run_times": {"this_property": ["r²SCAN+rVV10 single point with electric field gradients (46 atoms, 45 k-points, 800 eV cutoff): 3.0 min on 16 vCPUs (AMD EPYC).", "r²SCAN+rVV10 single point (46 atoms, 45 k-points): 81 s on 16 vCPUs (AMD EPYC).", "Together these used 70 vCPU-minutes."]}}